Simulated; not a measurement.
{"film": "amorphous SiO₂ of low density", "gas": "Kr", "method": "Plane-wave PAW DFT in VASP 6.6.1, at Γ, in fixed periodic cells with one neutral molecule or atom of the gas. The learned potential PET-MAD-S 1.6, with D3, proposed the sites and paths, and chose the optimiser's steps. Any structure here was then relaxed on r²SCAN+rVV10's own forces, with a cutoff of 400 eV and VASP's standard PAW datasets for most non-metals. Those settings also gave the vibrations, and leave multiple bonds such as N₂'s about 1% too long. Energies are single points at those structures, with more accurate datasets and a cutoff of 600 eV, in r²SCAN+rVV10, rev-vdW-DF2, PBE0-D3(BJ) and r²SCAN. The last lacks long-range dispersion, and any of them may prefer another site or path than the first's. Spin is assumed to be absent. Energies have no zero-point or thermal term, unless they say so.", "cells": "The film is modelled by 5 periodic cells, with no surface, which were chosen from 12 for a low energy and a wide gap. Each was built from chosen groups, with no dangling bond, by Wooten, Winer and Weaire's bond switching on our own rough springs, at a chosen 1.8 g/cm³, so its chemistry is assumed, and a deposited film has more defects. The learned potential PET-MAD-S 1.6 then relaxed each, with or without a brief anneal, and kept whichever of 60 or more local disturbances lowered it, and r²SCAN+rVV10 relaxed it to zero stress. This case tried 5 of them, with their atoms relaxed again in VASP.", "check_against_measurements": "This case has no verdict of its own. r²SCAN+rVV10's medians, with zero-point energy, were compared with measurements by marks that were set beforehand. For He, Ne, H₂, O₂, Ar and N₂ in plain, melt-quenched amorphous SiO₂ they're 0.07 eV from silica glass's heats of solution on average, and five bind too strongly. That passes the mark of 0.1 eV, but is 64% of their mean size, so it shows little more than that they're small. SiO₂ of ordinary density that was built by bond switching does the same.", "known_errors": "These are in r²SCAN+rVV10, with percentages of the values' mean size. A case's cells scatter by 0.12 eV (33%) on average, as a standard deviation, so a median of five is itself rough. In cells of 22 films, nearly all of light elements, eight k-points, relaxing at the final settings, or single points in a second code (our DFT code) each moved the value by at most 0.006 eV (under 2%) on average, as did eight copies of the cell with one molecule, in the learned potential. A harder search from another seed found a site more than 0.05 eV lower in 1 of 30 cells, by 0.38 eV (57% of that one).", "film_alone": {"atoms_in_a_cell": {"Si": 36, "O": 72}, "density_g_per_cm3": 1.95, "median_gap_at_Γ_eV": {"r²SCAN+rVV10": 6.31, "rev-vdW-DF2": 5.48, "PBE0-D3(BJ)": 8.24, "r²SCAN": 6.42}}, "definitions": "A cell's energy of solution is that of moving one molecule or atom from the vacuum to the lowest site found in that cell, and is negative where it binds. The gas has to stay whole, with no new covalent bond, though it may bind to a metal's ion, and H₂O, NH₃, HF and H₂ to any cation. The potential relaxed it from dozens of starts in each cell, and r²SCAN+rVV10 from the lowest few of those. A real film also has rare sites that cells so small lack, which could hold the first of a gas more tightly. The gas's vibrations are harmonic, with the film held. One whose force constant is negative or under 0.05 eV/Å² is listed as soft, and is raised to that wherever it's used. The film's strain energy is that of its atoms as they stand, with the gas taken away, minus the relaxed film's. Two of the film's atoms count as bonded up to 0.33 Å beyond their covalent radii's sum, but not a metal to a metal, Si or Ge, nor two cations that only share an edge. A bond is listed as broken or made only if their distance also changes by more than 0.5 Å.", "cells_with_a_value": 5, "median_energy_of_solution_eV": {"r²SCAN+rVV10": -0.28, "rev-vdW-DF2": -0.26, "PBE0-D3(BJ)": -0.29, "r²SCAN": -0.08}, "methods_with_dispersion_agree": {"on_the_sign": true, "spread_eV": 0.03, "as_a_percent_of_r²SCAN+rVV10's": 11}, "r²SCAN+rVV10's_median_with_the_gas's_zero-point_energy_eV": -0.27, "by_cell": {"cell 1": {"energy_above_the_free_gas_eV": {"r²SCAN+rVV10": -0.33, "rev-vdW-DF2": -0.31, "PBE0-D3(BJ)": -0.33, "r²SCAN": -0.12}, "r²SCAN+rVV10": {"zero-point_energy_above_the_free_gas's_eV": 0.01, "gas's_wavenumbers_per_cm": [20, 20, 40], "nearest_contacts_Å": "Kr···O 3.50, Kr···O 3.56, Kr···O 3.73, Kr···O 3.81, Kr···O 3.81, Kr···O 3.85", "gas's_Bader_charge": 0.01, "from_its_centre_to_the_untouched_film's_nearest_atom_Å": 3.5, "film's_largest_move_Å": "O 0.02", "film's_strain_energy_eV": 0.0, "film's_bonds_changed": "none", "film's_atoms_within_4_Å_of_that_centre": "O -0.87 -0.25 3.38; O 3.19 -1.49 -0.54; O -3.14 -0.26 2.00; O 0.52 2.75 2.58; O 1.73 -1.97 -2.76; O 2.94 0.35 -2.47; O 0.34 -2.51 2.91; O -0.38 3.86 0.40; Si 3.01 -1.24 -2.14; O 0.34 -3.68 -1.33; O 3.48 1.77 0.49; O -2.17 2.65 1.98; O -3.77 -1.30 -0.28"}}, "cell 2": {"energy_above_the_free_gas_eV": {"r²SCAN+rVV10": -0.29, "rev-vdW-DF2": -0.28, "PBE0-D3(BJ)": -0.3, "r²SCAN": -0.09}, "r²SCAN+rVV10": {"zero-point_energy_above_the_free_gas's_eV": 0.01, "gas's_wavenumbers_per_cm": [20, 30, 40], "nearest_contacts_Å": "Kr···O 3.54, Kr···O 3.55, Kr···O 3.62, Kr···O 3.63, Kr···O 3.67, Kr···O 3.73", "gas's_Bader_charge": 0.01, "from_its_centre_to_the_untouched_film's_nearest_atom_Å": 3.53, "film's_largest_move_Å": "O 0.02", "film's_strain_energy_eV": 0.0, "film's_bonds_changed": "none", "film's_atoms_within_4_Å_of_that_centre": "O 1.60 -2.01 -2.44; O 0.22 3.02 1.84; O 3.39 1.21 -0.40; O -1.95 -2.64 1.55; O 0.68 -2.83 2.24; O 2.08 -3.10 -0.11; O -3.49 -1.33 -0.13; O 1.70 1.25 3.14"}}, "cell 3": {"energy_above_the_free_gas_eV": {"r²SCAN+rVV10": -0.28, "rev-vdW-DF2": -0.25, "PBE0-D3(BJ)": -0.29, "r²SCAN": -0.08}, "r²SCAN+rVV10": {"zero-point_energy_above_the_free_gas's_eV": 0.01, "gas's_wavenumbers_per_cm": [20, 30, 50], "nearest_contacts_Å": "Kr···O 3.38, Kr···O 3.54, Kr···O 3.55, Kr···O 3.68, Kr···O 3.77, Kr···O 3.79", "gas's_Bader_charge": 0.01, "from_its_centre_to_the_untouched_film's_nearest_atom_Å": 3.35, "film's_largest_move_Å": "O 0.03", "film's_strain_energy_eV": 0.0, "film's_bonds_changed": "none", "film's_atoms_within_4_Å_of_that_centre": "O -0.30 3.37 -0.03; O 0.13 -2.86 -2.08; O -2.39 -2.20 -1.43; O 2.67 0.34 -2.51; O 2.66 -2.13 -1.60; O -1.63 2.64 2.17; O 2.25 3.07 0.06; O -3.60 -1.11 0.69"}}, "cell 4": {"energy_above_the_free_gas_eV": {"r²SCAN+rVV10": -0.25, "rev-vdW-DF2": -0.23, "PBE0-D3(BJ)": -0.27, "r²SCAN": -0.07}, "r²SCAN+rVV10": {"zero-point_energy_above_the_free_gas's_eV": 0.01, "gas's_wavenumbers_per_cm": [20, 30, 50], "nearest_contacts_Å": "Kr···O 3.44, Kr···O 3.50, Kr···O 3.51, Kr···O 3.56, Kr···O 3.66, Kr···O 3.69", "gas's_Bader_charge": 0.01, "from_its_centre_to_the_untouched_film's_nearest_atom_Å": 3.42, "film's_largest_move_Å": "O 0.03", "film's_strain_energy_eV": 0.0, "film's_bonds_changed": "none", "film's_atoms_within_4_Å_of_that_centre": "O 2.55 2.28 0.27; O -1.20 -3.19 0.79; O -1.85 -1.49 2.59; O 1.97 -2.59 -1.44; O 0.40 1.17 -3.44; O 3.21 -1.46 1.07; O 2.45 -0.40 -2.75; O 0.44 3.81 0.71"}}, "cell 5": {"energy_above_the_free_gas_eV": {"r²SCAN+rVV10": -0.26, "rev-vdW-DF2": -0.26, "PBE0-D3(BJ)": -0.29, "r²SCAN": -0.08}, "r²SCAN+rVV10": {"zero-point_energy_above_the_free_gas's_eV": 0.0, "gas's_wavenumbers_per_cm": [10, 20, 30], "nearest_contacts_Å": "Kr···O 3.51, Kr···O 3.61, Kr···O 3.76, Kr···O 3.80, Kr···O 3.81, Kr···O 3.87", "gas's_Bader_charge": 0.01, "from_its_centre_to_the_untouched_film's_nearest_atom_Å": 3.49, "film's_largest_move_Å": "O 0.01", "film's_strain_energy_eV": 0.0, "film's_bonds_changed": "none", "film's_atoms_within_4_Å_of_that_centre": "O 3.50 -0.17 0.03; O -1.94 2.32 -1.97; O -2.44 -0.05 -2.86; O 1.28 2.94 -2.03; O -1.59 3.45 0.26; O 0.31 3.16 2.22; O 1.24 -2.86 2.36"}}}, "run_times": ["r²SCAN+rVV10 relaxation and vibrations of the free gas, in VASP (1 atoms): 47 s on 16 vCPUs (AMD EPYC).", "single points in r²SCAN+rVV10, then rev-vdW-DF2, then r²SCAN, then PBE0-D3(BJ), in VASP, 16 runs (1 to 109 atoms): 177 to 2,190 s each on 16 vCPUs (AMD EPYC, Intel Xeon).", "r²SCAN+rVV10 relaxation of the film alone, in VASP, 6 runs (108 atoms): 182 to 556 s each on 16 vCPUs (AMD EPYC, Intel Xeon).", "the search for sites and paths with the learned potential PET-MAD-S 1.6, 5 runs (109 atoms): 669 to 2,967 s each on 16 vCPUs (AMD EPYC, Intel Xeon).", "r²SCAN+rVV10 relaxation of the gas at a site, in VASP, 20 runs (109 atoms): 171 to 926 s each on 16 vCPUs (AMD EPYC, Intel Xeon).", "r²SCAN+rVV10 search for the saddle at a top, in VASP, 10 runs (109 atoms): 329 to 1,496 s each on 16 vCPUs (AMD EPYC, Intel Xeon).", "r²SCAN+rVV10 relaxations from both sides of the highest top, in VASP, 5 runs (109 atoms): 1,211 to 3,687 s each on 16 vCPUs (AMD EPYC, Intel Xeon).", "single points in r²SCAN+rVV10, in VASP, 10 runs (108 atoms): 312 to 655 s each on 16 vCPUs (AMD EPYC, Intel Xeon).", "r²SCAN+rVV10 vibrations of the gas in the held film, in VASP, 10 runs (109 atoms): 445 to 670 s each on 16 vCPUs (AMD EPYC, Intel Xeon)."]}